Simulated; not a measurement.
{"formula": "C11H17NO3S", "space_group": "P-1", "property": "Bader charges", "method": {"name": "r²SCAN+rVV10, with Bader's analysis of the density", "program": "our DFT code", "known_error": "In our tests on over 100 crystals, our DFT code's and VASP's mean charges of an element differed by 0.01 e in the median, and by about 0.3 e at most, in perchlorates, where our DFT code's match a calculation with all the electrons."}, "notes": ["Sites are numbered by element in the order of the structure's list, and are given only where an element's atoms differ by 0.05 e or more.", "A Bader charge is not an oxidation state: in a salt it's usually smaller, and in an alloy it also counts how the atoms share the space.", "Our own script averages the atoms' charges, and gives any maximum of the density on a bond between two like atoms of a non-metal or metalloid to those atoms.", "The remaining notes are on the crystal's structure and ground state.", "In a crystal of molecules, the gap in r²SCAN+rVV10 was typically 35 to 45% narrower than by G₀W₀ in our tests."], "caution": "The crystal's structure or ground state is in some doubt; see the notes after the results.", "structure": {"cell": {"a": 6.164, "b": 6.72, "c": 14.316, "alpha": 97.74, "beta": 99.24, "gamma": 98.76}, "sites": [["C", "2i", -0.0178, 0.2529, 0.4677], ["C", "2i", 0.0246, 0.9588, 0.6823], ["C", "2i", 0.1141, 0.3554, 0.1016], ["C", "2i", 0.1324, 0.8449, 0.6223], ["C", "2i", 0.1069, 0.7631, 0.8843], ["C", "2i", 0.1994, 0.0284, 0.3458], ["C", "2i", 0.2068, 0.2446, 0.4974], ["C", "2i", 0.3003, 0.3864, 0.1888], ["C", "2i", 0.2992, 0.7567, 0.9641], ["C", "2i", 0.3127, 0.132, 0.4347], ["C", "2i", 0.3345, 0.354, 0.5931], ["H", "2i", -0.0395, 0.0359, 0.9046], ["H", "2i", 0.104, 0.6633, 0.4843], ["H", "2i", 0.0827, 0.5038, 0.0856], ["H", "2i", 0.1641, 0.2767, 0.0386], ["H", "2i", 0.1477, 0.6921, 0.8172], ["H", "2i", 0.2481, 0.4599, 0.2524], ["H", "2i", 0.2833, 0.9398, 0.2985], ["H", "2i", 0.3056, 0.8358, 0.6464], ["H", "2i", 0.2242, 0.4012, 0.6409], ["H", "2i", 0.3479, 0.2422, 0.2041], ["H", "2i", 0.3161, 0.5967, 0.965], ["H", "2i", 0.3831, 0.8632, 0.1031], ["H", "2i", 0.4497, 0.4843, 0.1779], ["H", "2i", 0.455, 0.84, 0.9504], ["H", "2i", 0.4871, 0.1238, 0.4574], ["H", "2i", 0.4384, 0.2581, 0.6286], ["H", "2i", 0.4477, 0.4908, 0.5852], ["O", "2i", 0.1211, 0.2922, 0.8085], ["O", "2i", 0.2515, 0.8457, 0.0529], ["O", "2i", 0.4034, 0.0659, 0.7949], ["N", "2i", 0.0856, 0.9765, 0.8769], ["S", "2i", 0.1731, 0.0899, 0.795]], "relaxed_in": "r²SCAN+rVV10", "starting_structure": "a measured one from the Crystallography Open Database"}, "values": {"mean_charges_e": {"C": 0.05, "H": 0.1, "O": -1.33, "N": -1.49, "S": 3.23}, "charges_of_unlike_sites_e": {"C1": -0.03, "C2": -0.21, "C3": 0.02, "C4": -0.02, "C5": 0.37, "C6": -0.02, "C7": -0.01, "C8": -0.02, "C9": 0.51, "C10": -0.04, "C11": -0.02, "H1": 0.52, "H2": 0.05, "H3": 0.05, "H4": 0.01, "H5": 0.04, "H6": 0.0, "H7": 0.09, "H8": 0.08, "H9": 0.05, "H10": 0.0, "H11": 0.03, "H12": 0.63, "H13": 0.02, "H14": 0.03, "H15": 0.04, "H16": 0.03, "H17": 0.03, "O1": -1.39, "O2": -1.2, "O3": -1.41}, "mean_basin_volumes_Å3": {"C": 9.6, "H": 6.1, "O": 17.1, "N": 13.1, "S": 5.4}}, "ground_state": {"method": "r²SCAN+rVV10", "program": "our DFT code", "energy_above_hull_meV_per_atom": 161, "magnetic_order": "none"}, "notes_on_the_results": {"notes": ["The remaining notes are on the crystal's structure and ground state.", "The crystal's relaxation moved far from the starting structure.", "Its volume ends 7% smaller than in the measured structure from which it began. The calculation leaves out thermal and zero-point expansion."]}, "run_times": {"this_property": ["Our DFT code, r²SCAN+rVV10 single point with Bader charges (66 atoms, 72 k-points): 42 s on 16 vCPUs (AMD EPYC)."]}}